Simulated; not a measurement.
{"formula": "BaAgGa11", "space_group": "C2/m", "property": "relaxed structure and formation energy", "method": {"name": "r²SCAN", "program": "dft", "known_error": "On alloys and other crystals with few anions or none in our tests, it missed measured formation enthalpies by 0.05 eV per atom and volumes by 1.5% on average. Its competing phases and elements may have used any of our builds. Put on one zero, their energies agreed within 0.13 meV per atom in nine of ten, but about one magnetic run in fifty ended in another state."}, "notes": ["The hull is built from a list of measured and predicted phases of these elements, in the same method. Most of those were relaxed by a learned potential and then loosely by DFT, which in a few left the potential's cell as it was.", "In our tests the cohesive energies of 22 transition metals missed by 0.4 eV per atom on average, and a compound carries its elements' errors in proportion.", "The states at the Fermi level are averaged over about 0.1 eV.", "A label such as Ga1 counts that element's sites, in the structure's order.", "The formation energy is relative to bcc Ba, fcc Ag and α-Ga.", "Our list of phases has no other structure of this formula, so none was compared."], "values": {"formation_energy_eV_per_atom": -0.068, "energy_above_hull_meV_per_atom": 128, "cohesive_energy_eV_per_atom": 2.85, "band_gap_eV": 0.0, "states_at_fermi_level_per_eV_per_atom": 0.34, "unenhanced_sommerfeld_coefficient_mJ_per_K2_per_mol_of_atoms": 0.79, "density_g_per_cm3": 6.51, "volume_Å3_per_atom": 19.85, "magnetic_order": "none", "dimensions_of_bonding": 3, "is_polar": false, "nearest_neighbours_Å": {"Ag–Ga": 2.65, "Ga–Ga": 2.65, "Ba–Ga": 3.44}, "neighbours": {"Ba": "16 Ga at 3.44 to 3.61 Å", "Ag": "10 Ga (2 at 2.65 and 8 at 2.82 Å)", "Ga1": "2 Ag at 2.65 Å and 8 Ga (4 at 2.78 and 4 at 2.84 Å)", "Ga2": "10 Ga (6 at 2.65 to 2.85 and 4 at 3.22 to 3.23 Å) and 2 Ba at 3.44 Å [distorted icosahedron]", "Ga3": "8 Ga at 2.77 to 3.11 Å, 1 Ag at 2.82 Å and 2 Ba at 3.54 and 3.57 Å", "Ga4": "12 Ga at 2.74 to 3.40 Å, 1 Ag at 2.82 Å and 1 Ba at 3.61 Å"}, "lowest_mixture_of_other_formulas": [{"formula": "BaAgGa6", "space_group": "P4/mmm", "share_of_atoms": 0.615, "formation_energy_eV_per_atom": -0.319, "structure_is_from": "OQMD"}, {"formula": "Ga", "share_of_atoms": 0.385}], "energy_above_that_mixture_meV_per_atom": 128}, "structure": {"cell": {"a": 5.301, "b": 12.711, "c": 8.118, "beta": 109.39}, "sites": [["Ba", "2a", 0, 0, 0], ["Ag", "2d", 0, 0.5, 0.5], ["Ga", "2c", 0, 0, 0.5], ["Ga", "4e", 0.25, 0.25, 0], ["Ga", "8j", 0.1263, 0.3839, 0.2422], ["Ga", "8j", 0.1864, 0.179, 0.3654]], "relaxed_in": "r²SCAN", "before_relaxation": {"source": "a calculated one from the Alexandria database", "space_group": "C2/m", "cell": {"a": 5.781, "b": 13.476, "c": 7.414, "beta": 112.03}, "sites": [["Ba", "2a", 0, 0, 0], ["Ag", "2d", 0, 0.5, 0.5], ["Ga", "2c", 0, 0, 0.5], ["Ga", "4e", 0.25, 0.25, 0], ["Ga", "8j", 0.1116, 0.3896, 0.22], ["Ga", "8j", 0.1845, 0.1801, 0.3601]]}}, "notes_on_the_results": {"notes": ["DFT reaches this structure both by itself and after a learned potential has taken the relaxation's first steps. No distortion of lower symmetry was looked for, except any that an order of spins or orbitals brings, so the crystal may be unstable against one.", "No moments survive from a start with parallel spins."]}, "run_times": {"relaxation_and_ground_state": ["The learned potential PET-MAD, first guess at the structure, which DFT may not use (13 atoms): 24 s on 4 vCPUs (AMD EPYC).", "r²SCAN single point, 3 runs (13 atoms): from 28 s (45 k-points, spin-polarised) to 33 s (160 k-points, light settings) on 4 vCPUs (Intel Xeon), summing to 90 s.", "r²SCAN single point, 2 runs (13 atoms): 13 s (360 k-points) and 15 s (160 k-points, spin-polarised, light settings) on 16 vCPUs.", "r²SCAN relaxation, 5 runs (13 atoms): from 13 s (60 k-points, 4 steps) to 58 s (360 k-points, 7 steps) on 16 vCPUs (Intel Xeon), summing to 3.3 min.", "r²SCAN single point with band energies (13 atoms, 192 k-points, bands at 284 k-points): 13 s on 16 vCPUs (AMD EPYC).", "Together these used 71 vCPU-minutes."]}}